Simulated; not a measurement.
{"formula": "BiI3", "space_group": "R-3", "property": "orbital make-up of the electronic states", "method": {"name": "r²SCAN+rVV10, with Löwdin's projections of the states", "program": "our DFT code", "known_error": "In our tests on 61 crystals, our DFT code and VASP agreed within 0.05 eV on a centre and 1 point on a share nine times in ten, but another choice of orbitals often changes a share by 10 to 60% of itself, and typically moves a centre by 0.1 eV, or by 0.3 for an early metal's d and 0.7 for a metal's p."}, "notes": ["Our DFT code projects the states on free atoms' orbitals, made orthogonal by Löwdin's method, and our own script averages over energy, so counts and shares are approximate.", "A shell's centre is the mean energy of the middle 80% of its filled states, over all its element's atoms, and its marks are the means around their 10% and 90% points. Its count includes its share of the bonds, so a formally empty shell has one too.", "Energies are from the valence-band top, and states are counted down to −17 eV. A shell may have gaps between its marks, so its centre is a mean and needn't be a level. Weight in a distant band can pull a mark far out, and the centre too.", "The shares of the highest filled and the lowest empty state are means over any states that are degenerate with them. Those within 0.3 eV can differ, since a flatter band nearby can outweigh that state.", "The rest of the states lies in shells that aren't named, such as most elements' outer s, or in no orbital, as between the atoms.", "These states are calculated without spin–orbit coupling, which would split Bi 6p and I 5p.", "The remaining notes are on the crystal's structure and ground state.", "Without spin–orbit coupling, the gap in r²SCAN+rVV10 of a compound of Pb, Bi or Po can be far wider than the real one, as it is in PbTe and Bi₂Te₃.", "With spin–orbit coupling a gap in r²SCAN+rVV10 is usually too narrow, so it needn't be nearer the real one than the gap without."], "structure": {"cell": {"a": 7.55, "c": 20.871}, "sites": [["Bi", "6c", 0, 0, 0.1666], ["I", "18f", 0.0033, 0.3353, 0.9198]], "relaxed_in": "r²SCAN+rVV10", "starting_structure": "a measured one from the Crystallography Open Database"}, "values": {"filled_shells": {"Bi 6s": {"electrons_per_atom": 2.0, "centre_eV": -9.98, "lower_mark_eV": -12.7, "upper_mark_eV": -4.0}, "Bi 6p": {"electrons_per_atom": 2.3, "centre_eV": null, "lower_mark_eV": null, "upper_mark_eV": -1.9}, "I 5p": {"electrons_per_atom": 5.2, "centre_eV": -1.27, "lower_mark_eV": -3.1, "upper_mark_eV": -0.3}}, "shares_within_0.3_eV_of_the_valence_band_top_percent": {"I 5p": 94, "Bi 6s": 5, "the rest": 1}, "shares_within_0.3_eV_of_the_conduction_band_bottom_percent": {"Bi 6p": 63, "I 5p": 30, "the rest": 7}, "shares_of_the_highest_filled_state_percent": {"I 5p": 91, "Bi 6s": 8, "the rest": 1}, "shares_of_the_lowest_empty_state_percent": {"Bi 6p": 64, "I 5p": 25, "the rest": 11}}, "ground_state": {"method": "r²SCAN+rVV10", "program": "our DFT code", "energy_above_hull_meV_per_atom": 0, "magnetic_order": "none"}, "notes_on_the_results": {"notes": ["Part of Bi 6p lies far down, among the s bands, which pull its lower mark down to −9.8 eV, and can pull its centre too, which comes out at −3.36 eV, so neither is given as a value."]}, "run_times": {"this_property": ["Our DFT code, r²SCAN+rVV10 single point with density of states (8 atoms, 4×4×4 k-mesh, 9×9×9 k-mesh for the density of states): 15 s on 16 vCPUs (AMD EPYC)."]}}